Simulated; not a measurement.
{"formula": "Ca2V(PO4)(P2O7)", "space_group": "P2_1/c", "property": "refractive index and optical absorption", "method": {"name": "r²SCAN+U by independent particles, moved to HSE06's gap, without excitons, local fields, phonons or spin–orbit coupling", "program": "dft", "known_error": "We have no test on magnets, and in our tests on 54 other crystals with direct gaps over 1.2 eV, it missed the refractive index measured below the gap by 3% on average."}, "notes": ["In a magnet one shift for all transitions is crude, and those within an ion's own shell, which colour many such crystals, are missing.", "The onsets share the error of HSE06's gap. In our tests on seven magnetic oxides of Ti or V, HSE06's gap was 0.9 to 2.2 eV wider than the measured one.", "The remaining notes are on the crystal's structure and ground state.", "In our tests on oxides, the gap in r²SCAN with a U missed measured ones by 0.5 eV on average, and was about as often too wide as too narrow.", "r²SCAN+U can choose the wrong magnetic order, or give one to a crystal that really has none."], "caution": "Some of these results are doubtful; see the notes after them.", "values": {"refractive_index_at_long_wavelengths": 1.69, "electronic_permittivity": 2.87, "refractive_index_at_589_nm": 1.71, "refractive_index_at_589_nm_by_polarisation": {"at 4° from a": 1.69, "along b": 1.71, "nearly perpendicular to the ab plane": 1.73}, "birefringence_at_long_wavelengths": 0.028, "birefringence_at_589_nm": 0.033, "abbe_number": 56, "onset_of_direct_absorption_at_1_per_μm_eV": 3.61, "onset_above_band_gap_eV": 0.17, "onset_of_direct_absorption_at_10_per_μm_eV": 6.75, "direct_absorption_at_589_nm_per_μm": 0, "efficiency_of_an_ideal_solar_cell_0.5_μm_thick_by_direct_absorption_percent": 0.5}, "structure": {"cell": {"a": 6.407, "b": 6.64, "c": 19.055, "beta": 99.13}, "sites": [["Ca", "4e", 0.1664, 0.1469, 0.0779], ["Ca", "4e", 0.1678, 0.0089, 0.7716], ["V", "4e", 0.446, 0.6457, 0.1225], ["P", "4e", 0.0716, 0.1573, 0.4112], ["P", "4e", 0.3156, 0.5085, 0.7264], ["P", "4e", 0.3292, 0.7031, 0.9509], ["O", "4e", 0.027, 0.1714, 0.9584], ["O", "4e", 0.1314, 0.558, 0.126], ["O", "4e", 0.1743, 0.6652, 0.7523], ["O", "4e", 0.1844, 0.1786, 0.2036], ["O", "4e", 0.1914, 0.5076, 0.9651], ["O", "4e", 0.1894, 0.6603, 0.4019], ["O", "4e", 0.226, 0.2082, 0.3603], ["O", "4e", 0.4093, 0.7206, 0.5256], ["O", "4e", 0.4057, 0.5785, 0.6586], ["O", "4e", 0.4811, 0.1272, 0.5829], ["O", "4e", 0.4844, 0.5381, 0.2193]], "relaxed_in": "r²SCAN+U (U = 1 eV on V)", "starting_structure": "a measured one from the Crystallography Open Database"}, "ground_state": {"method": "r²SCAN+U", "program": "dft", "energy_above_hull_meV_per_atom": 0, "magnetic_order": "ferromagnetic", "kind_of_order_is_decided_in_this_method": false}, "notes_on_the_results": {"notes": ["Every transition is moved up by 1.65 eV, which makes the least direct gap 3.44 eV, as in HSE06. That is also its band gap.", "The transition across r²SCAN+U's least direct gap, at Γ, is forbidden or nearly so: its Kane energy 2|p|²/m is under 0.01 eV. No transition at that point up to 3.0 eV higher has a mean Kane energy of 1 eV.", "Some polarisation reaches 1 per μm at 3.59 eV, but from 3.72 to 4.73 eV none does, and only at 5.11 eV do they all. The first polarisation lies at 4° from c and the last at 4° from a, 81° apart. In between, the strongest absorption falls back to 0.00 per μm, at 3.97 eV.", "Up to 10 eV, the mean ε₂, smoothed, has peaks of 0.41 at 5.6 eV, 1.3 at 8.5 eV and 1.3 at 9.1 eV.", "A weaker band lies below the main absorption, and the onset at 1 per μm may be either's.", "The remaining notes are on the crystal's structure and ground state.", "The magnetic order is undecided, since the lowest states are too close to rank with confidence."]}, "run_times": {"this_property": ["HSE06 single point with band energies (68 atoms, 12 k-points, bands at 6 k-points, spin-polarised): 3.0 min on 32 vCPUs (AMD EPYC).", "r²SCAN+U single point with independent-particle optics, 2 runs (68 atoms, 48 k-points, spin-polarised): 4.3 min (1 k-point for the optics, 152 empty bands) and 98 min (241 empty bands) on 16 vCPUs (AMD EPYC).", "Together these used 29 vCPU-hours."]}}